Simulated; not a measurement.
{"material": "amorphous Hf₆₁Si₂₃Al₁₆ oxide", "family": "amorphous high-κ oxides", "design": {"base": "Hf", "second": "Al", "second_percent": 16, "third": "Si", "third_percent": 23, "fourth": null, "fourth_percent": 0, "nitrogen": 0}, "nominal_atomic_percent": {"Al": 5.48, "Hf": 20.89, "O": 65.75, "Si": 7.88}, "method": "The learned potential PET-MAD-S 1.6 cooled 6 melts of about 101 atoms (starting temperature 4000 to 4400 K) at 88 to 98 K/ps, with its pressure corrected to DFT's, to 45% of their starting temperature, and then to 300 K in a few ps. r²SCAN+rVV10 then relaxed each glass's atoms and volume at 0 K. Springs kept the hot anions from pairing. So fast a quench leaves more disorder than a real glass has, and the composition may really crystallise or unmix. VASP then calculated the cells in r²SCAN+rVV10 at one k-point, without spin. A cell counts as relaxed if no force is over 0.15 eV/Å. A learned potential proposes how the ions follow a strain or a field, and directions in which it slides are pinned. That can leave one cell's modulus a fifth too high. The moduli are Voigt's averages, an upper bound. Neighbours are counted within 1.32 times the cation's usual distance to its three nearest anions, and their means are over the cations. The mean bond length averages each kind of bond's median. The formation energy is from the elements' crystals and molecules, whose runs had their own cutoff and k-meshes, with no correction. The electrons' responses are plain r²SCAN's. The spectrum is of independent electrons on a finer mesh, with the empty bands raised by HSE06's shift. Tauc's line is fitted where α is 30,000 to 200,000 per cm, and no gap is given where it ends well below the cells' lowest transitions. The index is at 633 nm, from ε∞ in a finite field, with that spectrum's dispersion.", "check_against_measurements": {"summary": "Against measurements on dense films and bulk glasses of oxides and oxynitrides, this method's mean error, and its root-mean-square error in a change, were: density 1% low and 5% (45 cases); Young's modulus 18% low and 21% (29 cases); index 1% high and 3% (34 cases); dielectric constant κ 3% low and 37% (76 cases); Tauc gap 13% low and 23% (31 cases, and 1 with no value). Over amorphous materials of all sorts, they were 1% high and 2% for 50 bond lengths, and 1% high and 13% for 53 coordination numbers. No formation energy or thermal conductivity was compared.", "properties": {"density": {"bar": "met", "least_change_taken_as_resolved": "12%"}, "Young's modulus": {"bar": "missed, with an error in a change of 21% (23% among films), against a bar of 11% and 64% for predicting no change", "least_change_taken_as_resolved": "26%"}, "refractive index": {"bar": "missed, with an error in a change of 4.1% among films, against a bar of 3.5% and 19% for predicting no change", "least_change_taken_as_resolved": "7%"}, "dielectric constant κ": {"bar": "missed, with an error in a change of 37% (45% among films), against a bar of 15% and 90% for predicting no change", "least_change_taken_as_resolved": "57%"}, "Tauc gap": {"bar": "missed, with an error in a change of 23%, against a bar of 9% and 39% for predicting no change", "least_change_taken_as_resolved": "26%"}, "mean bond length": {"bar": "missed, with an error in a change of 2.7% among films, against a bar of 2% and 22% for predicting no change", "least_change_taken_as_resolved": "4%"}, "mean coordination number": {"bar": "missed, with an error in a change of 13% (15% among films), against a bar of 10% and 69% for predicting no change", "least_change_taken_as_resolved": "17%"}}}, "density_g_per_cm3": {"mean": 7.014, "standard_error": 0.038, "cells": 6}, "youngs_modulus_gpa": {"mean": 131.351, "standard_error": 4.755, "cells": 6}, "refractive_index": {"mean": 1.906, "standard_error": 0.006, "cells": 4}, "static_dielectric_constant": {"mean": 12.742, "standard_error": 0.333, "cells": 4}, "tauc_gap_ev": {"mean": 5.796, "standard_error": 0.015, "cells": 4}, "mean_coordination": {"mean": 5.495, "standard_error": 0.034, "cells": 6}, "mean_bond_length_angstrom": {"mean": 1.983, "standard_error": 0.003, "cells": 6}, "formation_energy_ev_per_atom": {"mean": -3.466, "standard_error": 0.007, "cells": 6}, "reuss_lower_bound_on_youngs_modulus_gpa": 113.625, "neighbours": {"Al": {"O": {"number": 4.706, "median_distance_angstrom": 1.823}}, "Hf": {"O": {"number": 6.27, "median_distance_angstrom": 2.102}}, "O": {"Al": {"number": 0.401, "median_distance_angstrom": 1.823}, "Hf": {"number": 1.98, "median_distance_angstrom": 2.102}, "Si": {"number": 0.484, "median_distance_angstrom": 1.63}}, "Si": {"O": {"number": 4.021, "median_distance_angstrom": 1.63}}}, "spectrum": {"note": "Near and below the gap it includes the defect states that so fast a quench leaves.", "photon_energy_ev": [4.8, 5.3, 5.8, 6.3, 6.8, 7.3, 7.8, 8.3, 8.8], "epsilon_2": [0.0, 0.0, 0.032, 0.277, 1.009, 2.112, 3.131, 3.77, 3.922]}, "notes_on_the_results": {"remarks": ["HSE06's highest filled and lowest empty levels at Γ, which may be a defect's, lie 5.82, 5.49, 5.52, 5.31 eV apart in the cells. It puts the six levels on each side of the gap 1.15 eV further apart, on average, than r²SCAN does.", "Tauc's line is fitted to the cells' mean r²SCAN spectrum of independent electrons, raised by that much, where α is 30,000 to 200,000 cm⁻¹. α first reaches 10,000 cm⁻¹ at 6.00 eV and 100,000 cm⁻¹ at 6.65 eV.", "The cells' own indices are 1.916, 1.901, 1.892, 1.915, and those cells' mean density is 6.991 g/cm³."]}, "run_times": ["melt and quench on the learned potential PET-MAD-S 1.6 (with VASP's single points, to correct its pressure), 6 runs (97 to 102 atoms): 4,662 to 8,701 s each on 4 vCPUs (AMD EPYC).", "r²SCAN+rVV10 relaxation in VASP, 6 runs (97 to 102 atoms): 308 to 399 s each on 16 vCPUs (AMD EPYC, Intel Xeon).", "r²SCAN response to a field in VASP, 4 runs (97 to 102 atoms): 867 to 1,455 s each on 16 vCPUs (AMD EPYC, Intel Xeon).", "r²SCAN+rVV10 force constants in VASP, 4 runs (97 to 102 atoms): 561 to 931 s each on 16 vCPUs (AMD EPYC, Intel Xeon).", "r²SCAN+rVV10 elastic constants in VASP, 6 runs (97 to 102 atoms): 855 to 1,695 s each on 16 vCPUs (AMD EPYC, Intel Xeon).", "HSE06 levels in VASP, 4 runs (97 to 102 atoms): 185 to 230 s each on 16 vCPUs (AMD EPYC, Intel Xeon).", "r²SCAN optical spectrum in VASP, 4 runs (97 to 102 atoms): 622 to 1,035 s each on 16 vCPUs (AMD EPYC, Intel Xeon)."]}